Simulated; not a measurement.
{"formula": "AgInTeS", "space_group": "Cc", "property": "point defect", "of": {"defect": "Te vacancy"}, "method": {"name": "HSE06 supercell at one k-point, with the atoms held where r²SCAN+rVV10 left them after a search in PBEsol, and corrected for its size", "program": "VASP 6.6.1, with our DFT code for the band gap and the permittivities, and pydefect 0.10.1 for the correction", "known_error": "Seven anion vacancies' levels were 0.5 eV from measured ones on average."}, "notes": ["Charges from +2 to −2 were calculated, in a supercell of 48 atoms whose images lie 11.4 Å apart. There, at one mean-value k-point, away from Γ, VASP relaxed 14 defect structures with PBEsol, and then, with r²SCAN+rVV10, the best at each charge that the defect held. A relaxation stops, often at its first step in the second functional, once it is predicted to gain under 4 meV more in the first or 8 meV in the second, and that gain is counted. One that runs out of steps may have up to 50 meV left. The size correction (after Kumagai and Oba) uses a static permittivity of 10.8 to 12.1 by axis.", "Only the nearest neighbours are listed, so longer bonds may be left out.", "The remaining notes are on the crystal's structure and ground state.", "r²SCAN+rVV10 puts Cu's and Ag's filled d levels too high, so such a compound's gap is typically 0.6 to 1.1 eV too narrow, and can close."], "structure": {"cell": {"a": 8.691, "b": 8.729, "c": 7.32, "beta": 124.99}, "sites": [["Ag", "4a", 0, 0.1568, 0], ["In", "4a", 0.0345, 0.3861, 0.5001], ["Te", "4a", 0.1433, 0.1172, 0.7469], ["S", "4a", 0.1464, 0.3856, 0.2531]], "relaxed_in": "r²SCAN+rVV10", "starting_structure": "a calculated one from the Open Quantum Materials Database"}, "values": {"host_band_gap_eV": 1.15, "stable_charges": [2, 0], "transition_levels": [{"charges": "+2/0", "above_valence_band_eV": 0.32, "below_conduction_band_eV": 0.83}]}, "ground_state": {"method": "r²SCAN+rVV10", "program": "our DFT code", "energy_above_hull_meV_per_atom": 34, "magnetic_order": "none"}, "repeats": [{"of": "the study of a defect in HSE06", "report": ["Our DFT code repeated one HSE06 run for each charge that counts, on the structure that was picked from VASP's runs, with its own PAW files. Counting from the valence-band top, it has (+2/0) at 0.31 eV (0.32 eV). VASP's values are in brackets. The gap, the step from the supercell's k-point to the true valence-band top and the permittivity weren't repeated. Our DFT code's orbitals weren't examined, so VASP's runs decide which states count.", "VASP finds no acceptor level, and the states that our DFT code repeated give none."], "run_times": {"this_calculation": ["Our DFT code, HSE06 single point, 6 runs (1 k-point): from 90 s (48 atoms) to 5.2 min (47 atoms, spin-polarised, charged cell) on 16 vCPUs (Intel Xeon), summing to 16 min.", "pydefect, finite-size charge corrections, 4 runs: 2 to 3 s each on 4 vCPUs, summing to 11 s.", "Our DFT code, r²SCAN+rVV10 single point with band energies (8 atoms, 80 k-points, bands at 26 k-points): 20 s on 4 vCPUs (Intel Xeon).", "Together these used 4.4 vCPU-hours."]}}], "notes_on_the_results": {"notes": ["VASP then ran HSE06 on six of the defect's structures and on the perfect cell, with the atoms held. Those are the states that were stable in r²SCAN or might become so, and the hybrid hasn't tested any other charge. The valence-band top is the perfect cell's highest level, moved by r²SCAN's step from its k-point to the true top, and the gap of 1.2 eV is HSE06's by our DFT code. These values leave out spin–orbit coupling, which narrows the ground state's gap by 0.05 eV.", "As the Fermi level rises through the gap, the defect's charge goes from +2 to 0. (+2/0) lies 0.32 eV above the valence-band top and 0.83 eV below the conduction-band bottom. It takes more than one electron at once (negative U), and there the charge +1 lies 0.74 eV higher. No negative state was found to be stable in the gap (though the crossing (0/−1) lies only 0.41 eV inside the conduction band).", "Counting from the valence-band top, the study from r²SCAN+rVV10's energies, in the same gap, has (+2/0) at 0.18 eV.", "At a charge of +2, one In atom nearby moves 1.0 Å away from the site, and then has 2 S at 2.44 Å and 1 Te at 2.72 Å, while one other In atom moves 0.9 Å away from the site. At a charge of 0, its 2 nearest Ag (at first 2.78 to 2.82 Å away) move about 0.5 Å outwards, and its 2 nearest In (at first 2.78 Å away) move about 0.55 Å inwards."]}, "run_times": {"this_property": ["Our DFT code, r²SCAN single point, 2 runs (8 atoms): 7 s (45 k-points) and 15 s (180 k-points) on 4 vCPUs (AMD EPYC).", "Our DFT code, r²SCAN single point with band energies (8 atoms, 5×5×5 k-mesh, bands at 171 k-points): 21 s on 16 vCPUs (AMD EPYC).", "Our DFT code, r²SCAN single point with band energies (8 atoms, 5×5×5 k-mesh, bands at 5 k-points): 23 s on 4 vCPUs (AMD EPYC).", "Our DFT code, HSE06 single point with band energies (8 atoms, 75 k-points, bands at 1 k-point): 2.2 min on 16 vCPUs (AMD EPYC).", "Our DFT code, HSE06 single point (8 atoms, 75 k-points): 1.8 min on 16 vCPUs (AMD EPYC).", "Our DFT code, r²SCAN single point with band energies (8 atoms, 80 k-points, bands at 4 k-points): 12 s on 4 vCPUs (AMD EPYC).", "Our DFT code, r²SCAN DFPT Γ-point phonons, permittivity and Born charges with their ground state (8 atoms, 180 k-points, further k-points of its own for the field's response): 2.6 min on 16 vCPUs (AMD EPYC).", "pydefect, finite-size charge corrections, 23 runs: 2 to 3 s each on 4 vCPUs, summing to 54 s.", "Its runs, timed or not, include those on the perfect crystal, and the semilocal search for the defect's structures."]}}